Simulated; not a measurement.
{"formula": "Mg3BiN", "space_group": "Pm-3m", "property": "point defect", "of": {"defect": "interstitial H"}, "method": {"name": "DD-RSH-CAM supercell at one k-point, with the atoms held where r²SCAN left them after a search in PBEsol, and corrected for its size", "program": "VASP 6.6.1, with our DFT code for the band gap and the permittivities, and pydefect 0.10.1 for the correction", "known_error": "Hydrogen's levels were 0.13 eV from measured ones on average in eight semiconductors."}, "notes": ["Charges from +1 to −1 were calculated, in a supercell of 50 atoms whose images lie 9.8 Å apart. There, at one mean-value k-point, away from Γ, VASP relaxed eleven defect structures with PBEsol, and then, with r²SCAN, the best at each charge that the defect held. A relaxation stops, often at its first step in the second functional, once it is predicted to gain under 4 meV more in the first or 8 meV in the second, and that gain is counted. One that runs out of steps may have up to 50 meV left. The size correction (after Kumagai and Oba) uses a static permittivity of 27.", "Only its likeliest places were calculated, so a lower one may have been missed. Only the nearest neighbours are listed, so longer bonds may be left out.", "A shallow level's depth isn't the hybrid's own, since the model takes its mass and permittivity from the study in r²SCAN.", "The remaining notes are on the crystal's structure and ground state.", "Without spin–orbit coupling, the gap in r²SCAN of a compound of Pb, Bi or Po can be far wider than the real one, as it is in PbTe and Bi₂Te₃.", "With spin–orbit coupling a gap in r²SCAN is usually too narrow, so it needn't be nearer the real one than the gap without."], "values": {"host_band_gap_eV": 1.12, "stable_charges": [1, 0], "transition_levels": [{"charges": "+1/0", "above_valence_band_eV": 1.12, "below_conduction_band_eV": 0.0, "kind": "shallow donor"}]}, "structure": {"cell": {"a": 4.396}, "sites": [["Mg", "3c", 0, 0.5, 0.5], ["Bi", "1a", 0, 0, 0], ["N", "1b", 0.5, 0.5, 0.5]], "relaxed_in": "r²SCAN", "starting_structure": "a calculated one from the Open Quantum Materials Database"}, "ground_state": {"method": "r²SCAN", "program": "our DFT code", "energy_above_hull_meV_per_atom": 0, "magnetic_order": "none"}, "notes_on_the_results": {"notes": ["VASP then ran DD-RSH-CAM on three of the defect's structures and on the perfect cell, with the atoms held. Those are the states that were stable in r²SCAN or might become so, and the hybrid hasn't tested any other charge. The valence-band top is the perfect cell's highest level, moved by r²SCAN's step from its k-point to the true top, and the gap of 1.1 eV is DD-RSH-CAM's by our DFT code. These values leave out spin–orbit coupling, which narrows the ground state's gap by 0.41 eV. DD-RSH-CAM's share of exact exchange falls from 100% at short range to 8% at long range, which is the inverse of the crystal's electronic permittivity, and is half way between at 0.4 Å.", "As the Fermi level rises through the gap, the defect's charge goes from +1 to 0. (+1/0) is shallow: no deeper state of its electron was found, and a hydrogen-like model with a calculated band mass of 0.23 free-electron masses binds it by under 0.01 eV. No negative state was found to be stable in the gap (though the crossing (+1/−1) lies only 0.30 eV inside the conduction band).", "Counting from the valence-band top, the study from r²SCAN's energies, in HSE06's gap of 1.3 eV, has (+1/0) shallow, under 0.01 eV from the conduction-band bottom by a hydrogen-like model.", "At a charge of +1, it has 1 N at 1.03 Å."]}, "run_times": {"this_property": ["Our DFT code, r²SCAN DFPT permittivity and Born charges with their ground state (5 atoms, 256 k-points, 864-point k-mesh for the density and further k-points of its own for the field's response): 76 s on 4 vCPUs (AMD EPYC).", "Our DFT code, RPA@r²SCAN dielectric matrix at one q-point with its ground state (5 atoms, 4 k-points, 762 empty bands, 150 eV screening cutoff): 12 s on 4 vCPUs (Intel Xeon).", "Our DFT code, DD-RSH-CAM single point (5 atoms, 256 k-points): 9 s on 16 vCPUs (AMD EPYC).", "Our DFT code, DD-RSH-CAM's screened stand-in single point with band energies (5 atoms, 256 k-points, bands at 3 k-points): 27 s on 16 vCPUs (Intel Xeon).", "Our DFT code, r²SCAN single point (5 atoms, 108 k-points): 5 s on 4 vCPUs (AMD EPYC).", "Our DFT code, HSE06 single point with band energies (5 atoms, 256 k-points, bands at 3 k-points): 24 s on 16 vCPUs (Intel Xeon).", "Our DFT code, r²SCAN single point with band energies (5 atoms, 256 k-points, bands at 4 k-points): 8 s on 4 vCPUs (Intel Xeon).", "Our DFT code, r²SCAN DFPT Γ-point phonons, permittivity and Born charges with their ground state (5 atoms, 256 k-points, 2,048-point k-mesh for the density and further k-points of its own for the field's response): 2.0 min on 4 vCPUs (Intel Xeon).", "pydefect, finite-size charge corrections, 13 runs: 1 to 3 s each on 4 vCPUs, summing to 28 s.", "Its runs, timed or not, include those on the perfect crystal, and the semilocal search for the defect's structures."]}}